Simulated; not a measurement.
{"formula": "CaLaGe2", "space_group": "Amm2", "property": "optical response and colour of a metal", "method": {"name": "r²SCAN", "program": "dft", "known_error": "In our tests on 21 metals, its reflectance near 633 nm missed the measured one by 4 percentage points in the median, but by 19 to 28 in copper, TiN and AuAl₂, and in an earlier test by 38 in VN."}, "notes": ["The spectrum is that of independent particles, without local fields or spin–orbit coupling. The free electrons' damping isn't calculated, but taken as 0.1 eV. The transitions between bands are smeared by 0.1 eV, and their lifetimes, which would smooth peaks and dips, are left out.", "A reflectance is a flat surface's at normal incidence, and the colour is that of its mirror reflection in daylight. They and ε are means over polarisations. The film is free-standing and has that mean ε, and the sunlight is AM1.5G. The sphere is far smaller than the wavelength, and a value for a range is a mean over photon energy.", "r²SCAN misplaces the f levels of La, so the transitions from or to them are unreliable.", "The lowest plasmon is taken as the first energy at which ε₁ rises through zero with an ε₂ under 2, or under 5 if that zero is sharp. The strongest peak of energy loss can lie far higher. Over 8 eV ε₁ often grazes zero, so the plasmon can be many eV wide, and another zero could have counted. Its energy hasn't been tested against measurement."], "structure": {"cell": {"a": 4.059, "b": 4.58, "c": 11.111}, "sites": [["Ca", "2a", 0, 0, 0], ["La", "2b", 0.5, 0, 0.2755], ["Ge", "2a", 0, 0, 0.7112], ["Ge", "2b", 0.5, 0, 0.5581]], "relaxed_in": "r²SCAN", "starting_structure": "a calculated one from the Alexandria database"}, "values": {"unscreened_plasma_energy_of_free_electrons_eV": 2.8, "least_unscreened_plasma_energy_over_polarisations_eV": 2.15, "polarisation_of_plasmon_and_onset": "along a", "lowest_plasmon_eV": 12.92, "interband_onset_eV": null, "reflectance_percent": {"450 nm": 42, "550 nm": 43, "633 nm": 41, "650 nm": 40}, "permittivity_at_633_nm": {"ε1": 10, "ε2": 13}, "interband_ε2": {"0.5 eV": 21, "0.75 eV": 21, "1 eV": 26, "1.25 eV": 17, "1.5 eV": 9.4, "2 eV": 14, "3 eV": 18, "5 eV": 7.5}, "colour_CIELAB": {"L*": 71, "a*": 1, "b*": 0, "C*": 1}, "sunlight_absorbed_by_an_opaque_piece_percent": 55, "daylight_through_a_10_nm_film_percent": 30, "width_of_hyperbolic_range_eV": 0.0, "absorption_of_a_small_sphere_in_water_um2_per_um3": {"400 to 700 nm": 11, "700 to 1350 nm": 7.2}, "mean_interband_ε2_from_800_to_2500_nm": 19}, "ground_state": {"method": "r²SCAN", "program": "dft", "energy_above_hull_meV_per_atom": 44, "magnetic_order": "none"}, "notes_on_the_results": {"notes": ["The free electrons' plasma energy is 2.80 eV (3.7 along a, 2.1 along b and 2.2 along c). The plasmon is given for light polarised along a, where the crystal conducts best. That polarisation's ε₁ first rises through zero at 0.84 eV, but with an ε₂ of 28 that is too damped to count as a plasmon. The lowest zero that is sharp, or has little loss, is the plasmon at 12.92 eV.", "Up to 8 eV, the mean ε₂ of the transitions between bands has local peaks of 26 at 1.0 eV, 16 at 2.1 eV and 19 at 3.1 eV. For light polarised along a, the ε₂ of the transitions between bands is already over 1 at 0.3 eV, the lowest energy that is looked at, so no onset is given. A clear window, in which it stays under 1 just above the plasmon, is looked for only where the plasmon lies under 5 eV.", "At 633 nm, by axis, ε is 13 + 17i along a, 7.0 + 9.0i along b and 10 + 14i along c. Depending on the polarisation, it reflects 46% along a, 34% along b and 43% along c, a contrast of 12 points.", "Between 0.5 and 5 eV, a small sphere of it in water absorbs with its most prominent peak at 1.36 eV, where its cross-section for each volume is 11 μm² per μm³ and ε is −3.4 + 13i for the polarisation that absorbs most. By 5 eV that cross-section has risen further, to 65. The sphere's plasmon needs ε₁ near −3.5 and a small ε₂.", "From 0.90 eV to 1.43 eV, ε₁ is negative for one polarisation and positive for another, and that is the widest of several such stretches. But to count as hyperbolic it has to be larger in size than ε₂ in both, and no such range is 0.05 eV wide. Within that stretch it comes nearest at 1.36 eV, where ε is −3.4 + 13i along a, 1.8 + 12i along b and 2.6 + 8.9i along c."]}, "run_times": {"this_property": ["r²SCAN single point with independent-particle optics (4 atoms, 576 k-points, 47 empty bands, k·p interpolation between the k-points): 19 min on 4 vCPUs (Intel Xeon Platinum 8259CL)."]}}